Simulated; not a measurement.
{"formula": "C13H20O6S", "space_group": "P-1", "property": "refractive index and optical absorption", "method": {"name": "r²SCAN+rVV10 by independent particles, moved to HSE06's gap, without excitons, local fields, phonons or spin–orbit coupling", "program": "dft", "known_error": "In our tests on three crystals of molecules or rare-gas atoms the refractive index was 6 to 9% too high, partly because their relaxed cells are denser than the measured ones."}, "notes": ["The onsets rest on HSE06's gap, which is too narrow in such crystals, and leave out excitons, which lower a real edge and so take back much of that error, or reverse it. In our two tests, that gap lay 0.3 and 0.4 eV above the measured edge of absorption.", "Coordinates of k are in the reciprocal axes of the conventional cell.", "The remaining notes are on the crystal's structure and ground state.", "In a crystal of molecules, the gap in r²SCAN+rVV10 was typically 35 to 45% narrower than by G₀W₀ in our tests."], "caution": "Some of these results are doubtful; see the notes after them.", "structure": {"cell": {"a": 7.244, "b": 9.114, "c": 9.751, "alpha": 97.06, "beta": 97.04, "gamma": 95.84}, "sites": [["C", "2i", 0.0047, 0.1464, 0.3853], ["C", "2i", 0.0427, 0.6073, 0.7052], ["C", "2i", 0.0882, 0.2894, 0.0255], ["C", "2i", 0.1239, 0.7687, 0.7032], ["C", "2i", 0.1253, 0.1613, 0.9195], ["C", "2i", 0.1708, 0.4113, 0.2852], ["C", "2i", 0.2079, 0.182, 0.3607], ["C", "2i", 0.2242, 0.5752, 0.2819], ["C", "2i", 0.2234, 0.3071, 0.1609], ["C", "2i", 0.2702, 0.3469, 0.4086], ["C", "2i", 0.335, 0.0788, 0.4235], ["C", "2i", 0.4219, 0.3559, 0.1304], ["C", "2i", 0.4946, 0.2409, 0.0302], ["H", "2i", -0.0013, 0.1773, 0.4967], ["H", "2i", 0.0395, 0.973, 0.6393], ["H", "2i", 0.0563, 0.7329, 0.9562], ["H", "2i", 0.0231, 0.1465, 0.8251], ["H", "2i", 0.062, 0.5398, 0.6085], ["H", "2i", 0.1187, 0.5598, 0.79], ["H", "2i", 0.0985, 0.3935, 0.9809], ["H", "2i", 0.1255, 0.0568, 0.9634], ["H", "2i", 0.1507, 0.8289, 0.8087], ["H", "2i", 0.2255, 0.3855, 0.5081], ["H", "2i", 0.2602, 0.7697, 0.666], ["H", "2i", 0.2824, 0.7612, 0.3978], ["H", "2i", 0.3218, 0.0786, 0.5339], ["H", "2i", 0.3602, 0.9201, 0.2767], ["H", "2i", 0.3682, 0.7196, 0.9961], ["H", "2i", 0.4223, 0.3725, 0.4191], ["H", "2i", 0.4219, 0.4612, 0.0884], ["H", "2i", 0.4806, 0.1165, 0.4139], ["H", "2i", 0.5006, 0.1347, 0.0709], ["H", "2i", 0.5208, 0.3771, 0.2266], ["O", "2i", 0.2171, 0.6326, 0.1754], ["O", "2i", 0.2189, 0.1643, 0.2118], ["O", "2i", 0.2673, 0.6529, 0.4086], ["O", "2i", 0.2868, 0.9297, 0.3539], ["O", "2i", 0.3451, 0.3297, 0.7947], ["O", "2i", 0.404, 0.0657, 0.793], ["S", "2i", 0.3486, 0.2, 0.8667]], "relaxed_in": "r²SCAN+rVV10", "starting_structure": "a measured one from the Crystallography Open Database"}, "values": {"refractive_index_at_long_wavelengths": 1.64, "electronic_permittivity": 2.68, "refractive_index_at_589_nm": 1.65, "refractive_index_at_589_nm_by_polarisation": {"nearly perpendicular to the bc plane": 1.62, "at 21° from b": 1.66, "at 15° from c": 1.68}, "birefringence_at_long_wavelengths": 0.058, "birefringence_at_589_nm": 0.06, "abbe_number": 71, "onset_of_direct_absorption_at_1_per_μm_eV": 6.56, "onset_above_band_gap_eV": 0.03, "onset_of_direct_absorption_at_10_per_μm_eV": 8.0, "direct_absorption_at_589_nm_per_μm": 0, "efficiency_of_an_ideal_solar_cell_0.5_μm_thick_by_direct_absorption_percent": 0.0}, "ground_state": {"method": "r²SCAN+rVV10", "program": "dft", "energy_above_hull_meV_per_atom": 151, "magnetic_order": "none"}, "notes_on_the_results": {"notes": ["Every transition is moved up by 1.31 eV, which makes the least direct gap 6.54 eV, as in HSE06. That is also its band gap, to within 0.02 eV.", "The transition across r²SCAN+rVV10's least direct gap, at a point near k = (0.39, 0.2, −0.48), is weak: its Kane energy 2|p|²/m is 0.03 eV, as a mean over polarisations. That is summed over the 2 transitions within about 0.03 eV of the lowest. The first transition at that point whose mean Kane energy is 1 eV or more lies 2.69 eV higher.", "Some polarisation reaches 1 per μm at 6.55 eV, but from 6.68 to 6.94 eV none does, and only at 7.43 eV do they all. The first polarisation lies at 35° from c and the last at 37° from a, 76° apart. In between, the strongest absorption falls back to 0.00 per μm, at 6.82 eV.", "Up to 14 eV, the mean ε₂, smoothed by 0.1 eV, has peaks of 1.3 at 8.3 eV and 2.5 at 10.3 eV.", "A weaker band lies below the main absorption, and the onset at 1 per μm may be either's.", "The remaining notes are on the crystal's structure and ground state.", "Its volume ends 6% smaller than in the measured structure from which it began. The calculation leaves out thermal and zero-point expansion."]}, "run_times": {"this_property": ["HSE06 single point with band energies (80 atoms, 12 k-points, bands at 9 k-points): 38 s on 32 vCPUs (Intel Xeon).", "r²SCAN+rVV10 single point with independent-particle optics (80 atoms, 36 k-points, 283 bands, k·p interpolation between the k-points): 1.8 min on 16 vCPUs (Intel Xeon).", "r²SCAN+rVV10 single point with independent-particle optics (80 atoms, 36 k-points, 1 k-point for the optics, 120 empty bands): 24 s on 16 vCPUs (AMD EPYC).", "Together these used 56 vCPU-minutes."]}}